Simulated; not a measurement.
{"formula": "CaO", "space_group": "Fm-3m", "property": "sound speeds, the Debye temperature, and rough estimates of the thermal conductivity", "method": {"name": "Christoffel's equation for sound, starting from the crystal as relaxed in PBE", "program": "dft", "run_in": "PBE", "by_quantity": ["Debye temperature, longitudinal speed of sound, transverse speed of sound: PBE, from the elastic constants"], "in_general": "The elastic constants, from strained cells in the ground state's own method, give the speeds and the Debye temperature. Cahill's model gives the conductivity of a glass, and Slack's formula a rough one for the crystal, with no scattering calculated and the anharmonicity guessed from Poisson's ratio. In our test on 51 measured crystals, with r²SCAN's elastic constants, Slack's was typically off by a factor of 2.6, either way. The ground state's own program gives the stresses. Our own scripts fit the elastic constants to them, and apply the published formulas."}, "values": {"longitudinal_sound_speed_of_a_polycrystal_in_km/s": 7.86, "shear_sound_speed_of_a_polycrystal_in_km/s": 4.74, "Debye_mean_of_the_sound_speeds_in_km/s": 5.24, "highest_sound_speed_in_any_direction_in_km/s": 7.9, "lowest_sound_speed_in_any_direction_in_km/s": 4.67, "acoustic_impedance_of_a_polycrystal_in_MRayl": 26.0, "Debye_temperature_from_the_elastic_constants_in_K": 646, "least_lattice_thermal_conductivity_at_300_K_by_Cahill's_model_in_W/(m_K)": 1.29, "lattice_thermal_conductivity_at_300_K_by_Slack's_formula_in_W/(m_K)": 69.1}, "structure": {"cell": {"a": 4.831}, "sites": [["Ca", "4a", 0, 0, 0], ["O", "4b", 0.5, 0.5, 0.5]], "relaxed_in": "PBE", "starting_structure": "a measured one from the Crystallography Open Database"}, "notes_on_the_results": {"notes": ["Sound, from the elastic constants by the DFT code's PBE: in a polycrystal 7.86 km/s lengthwise and 4.74 in shear, from a bulk modulus of 105 GPa, a shear modulus of 74.2 GPa and a density of 3.30 g/cm³. Its acoustic impedance is 26.0 MRayl.", "The three waves' speeds in km/s are 7.81, 4.79 and 4.79 along a. Over all directions they range from 4.67 to 7.90.", "Debye temperature: 646 K, from a mean speed of 5.24 km/s, which is over the single crystal's directions and weights the slowest waves most.", "Cahill's model gives 1.29 W/(m K) at 300 K for the conductivity that its lattice would have as a glass, which is roughly the least that it could have.", "Slack's formula gives 69 W/(m K) at 300 K, for 2 atoms in the primitive cell and a Grüneisen parameter of 1.35, which is only guessed from Poisson's ratio, 0.22. No scattering of phonons was calculated."]}, "run_times": {"this_calculation": ["PBE relaxation in a fixed cell for the elastic constants, 2 runs (2 atoms, 9×9×9 k-mesh, 1 step): 1 s each on 4 vCPUs (Intel Xeon)."]}}